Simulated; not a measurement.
{"material": "amorphous SiO₂/largely crystalline HfO₂ with an oxide layer of 50% Mg and 50% Ti", "family": "dipole layers between amorphous silica and largely crystalline hafnia", "design": {"dopant": "Mg", "codopant": "Ti", "share": 50}, "added_cations_1e14_per_cm2": {"Mg": 3.63, "Ti": 3.63}, "method": "Learned potentials made this structure. NEP89 quenched the two films, and PET-MAD relaxed them, and then, with every mass set to 25 u, melted the middle of the stack at 5000 K, held it at 3200 K for 4.5 ps, cooled it to 1400 K in 9 ps and then to 100 K, and relaxed it. r²SCAN at 500 eV (PAW, Γ point, dipole correction) then relaxed it for up to 12 steps, towards 0.12 eV/Å. Atoms tagged 0 stayed where the potentials put them, and those tagged 2 moved as one body. The undoped stacks' and crystalline oxides' values were calculated beforehand in the DFT code, with the same PAW files. A threshold shift is the vacuum step of a blank, which is the same stack with a layer of HfO₂, less this stack's.", "check_against_measurements": "This method missed its check: for six elements, differences between mean shifts were 0.32 V off, where 0.25 was allowed and predicting no change gives 0.44. That supports a large change's direction, and not its size. The other quantities are unchecked. Measured with Ti alone, in other stacks: about +0.25 V for 1 nm of its oxide (Maeng et al., Applied Physics Letters 96, 082905, 2010).", "limits": "There is no silicon channel, gate metal or fixed charge, and the layer was put at the interface by hand. The potentials have no explicit long-range electrostatics. PET-MAD's energies favour large dipoles more than r²SCAN's do, so it probably exaggerates differences between layers. The slab's free faces can set its gap. The melt's height is fixed by an assumed volume for each oxide, which the added thickness mostly repeats.", "note": "This is one small glass. Its step scatters from glass to glass by 0.6 to 1.2 V, depending on the layer, so only the mean of many is a prediction. A state's shares are as the DFT code divides it among the atoms, and another division would give other shares.", "zero_of_the_shifts": "The blank only adds HfO₂ to HfO₂, which should shift nothing, yet its vacuum step lies 0.26 ± 0.05 V from that of the stack with no layer, for an unknown cause. So the zero of these shifts is unsure by about that much, and those from the blank were mostly more negative than the measured ones. This layer's mean shift is negative from the blank and positive from the stack with no layer, so the calculation doesn't show which way it moves a threshold.", "threshold_shift_of_all_cells_V": {"mean": -0.203, "standard_error": 0.084, "cells": 128, "mean_from_the_stack_with_no_layer": 0.062}, "r2SCAN": {"vacuum_step_hafnia_less_silica_eV": -1.76, "slab_gap_eV": 3.337, "highest_filled_state_shares": {"O": 0.95, "Si": 0.04, "Hf": 0.0, "Mg": 0.01, "Ti": 0.0}, "lowest_empty_state_shares": {"O": 0.21, "Si": 0.0, "Hf": 0.06, "Mg": 0.0, "Ti": 0.73}, "threshold_shift_V": 0.378, "largest_force_left_eV_per_angstrom": 0.084, "dopants": {"Mg": {"effective_coordination_number": 4.11, "oxygen_bond_angstrom": 2.013, "share_of_its_oxygens_on_Si": 0.71, "share_of_its_oxygens_on_Hf": 0.36}, "Ti": {"effective_coordination_number": 4.38, "oxygen_bond_angstrom": 1.888, "share_of_its_oxygens_on_Si": 0.47, "share_of_its_oxygens_on_Hf": 0.53}}, "Si_O_Si_bridges": 36, "oxygens_on_one_Si": 24, "O_O_bonds": 0}, "structure_from_the_learned_potentials": {"cell_angstrom": [10.5, 10.5, 29.0], "elements": "O O O O O O O O Si O Si O O O Si O Si O O Si O Si O O Si Si Si O O O Si O O O Si O Si O O O Si O O O O O O O O Si Si Si Si O Si O O O O Si O O Si O Si O Si O O O Si Si Hf O O Hf Hf O O O O Hf O O O O O Hf O Hf O O O O Hf O O Hf O Hf O Hf O O O O O O Hf O O O O Hf Hf Hf O Hf O O Hf O O O Hf O Hf O O O Hf Hf O O Hf O Hf O O O Hf O Hf O O O Mg O Ti O Mg O O O Ti O O O Ti Ti Mg O O Mg", "tags": "00101010110110110010100000011110010101010110100010100010111100111010101121212222121221211112112121121212221122221211212211212212212211211112121111111111111111111111", "positions_angstrom": [[5.346, 7.885, 5.742], [6.791, 5.822, 6.143], [3.828, 8.324, 9.773], [0.037, 2.566, 6.958], [6.899, 8.667, 12.671], [3.437, 4.273, 8.377], [10.213, 2.885, 11.82], [1.665, 0.792, 5.99], [5.358, 7.323, 18.754], [6.616, 2.442, 10.142], [1.586, 2.216, 6.752], [7.194, 4.933, 10.036], [7.39, 9.476, 17.494], [2.336, 8.826, 7.488], [7.523, 1.167, 9.699], [1.55, 3.466, 9.894], [7.77, 0.373, 6.59], [4.191, 5.452, 6.118], [6.864, 6.292, 13.834], [1.474, 7.513, 7.965], [4.615, 4.314, 10.638], [8.383, 5.905, 6.412], [7.542, 0.557, 8.186], [5.347, 9.317, 7.938], [9.937, 8.491, 6.202], [5.214, 8.133, 9.053], [2.143, 9.734, 6.127], [2.217, 2.269, 17.979], [7.216, 0.044, 10.814], [2.815, 7.225, 11.908], [9.774, 1.401, 11.499], [5.153, 6.782, 8.137], [8.458, 3.424, 8.277], [4.059, 10.265, 16.207], [2.932, 2.97, 9.192], [2.075, 9.703, 10.986], [5.375, 6.476, 6.54], [9.129, 1.396, 10.055], [8.534, 5.994, 8.037], [4.835, 10.091, 11.746], [9.028, 3.075, 6.779], [6.483, 4.045, 12.397], [9.864, 4.845, 10.142], [8.937, 9.77, 6.291], [1.568, 4.528, 12.161], [9.098, 7.178, 5.665], [3.725, 9.862, 5.686], [1.899, 6.135, 7.185], [10.044, 0.229, 12.449], [8.52, 4.809, 9.147], [6.264, 9.389, 11.398], [2.922, 4.879, 6.946], [5.168, 9.394, 6.31], [10.449, 7.977, 7.656], [9.94, 2.22, 15.498], [0.84, 8.941, 5.423], [6.298, 8.246, 10.218], [3.332, 2.547, 14.557], [10.49, 3.327, 16.53], [2.594, 5.436, 16.191], [6.382, 10.398, 5.877], [2.355, 1.893, 8.138], [2.496, 8.16, 10.647], [3.755, 1.884, 10.093], [5.904, 4.975, 13.631], [8.192, 1.866, 6.082], [6.148, 3.916, 10.793], [2.261, 3.598, 6.154], [1.53, 7.355, 9.584], [8.988, 4.465, 5.927], [0.527, 4.042, 10.975], [6.675, 7.88, 14.07], [3.917, 2.432, 23.152], [0.252, 8.484, 16.412], [2.628, 4.185, 23.522], [0.177, 7.789, 18.342], [1.251, 4.184, 22.052], [0.129, 9.434, 21.756], [7.909, 5.927, 21.562], [7.903, 9.429, 21.561], [1.977, 9.26, 18.155], [3.913, 9.432, 23.153], [7.4, 3.297, 17.582], [5.382, 5.933, 21.754], [5.068, 7.682, 23.573], [6.622, 4.182, 19.869], [2.655, 9.432, 21.57], [5.345, 4.292, 17.977], [1.7, 5.611, 17.635], [0.144, 4.162, 18.314], [9.894, 2.124, 18.789], [7.873, 7.681, 23.514], [0.599, 2.097, 14.327], [4.986, 8.694, 17.925], [1.25, 7.685, 22.054], [9.113, 7.695, 19.674], [2.622, 0.682, 23.524], [7.966, 9.429, 19.367], [1.45, 7.375, 19.867], [3.919, 5.932, 23.15], [1.637, 0.704, 19.924], [6.502, 4.183, 22.047], [7.185, 0.751, 19.848], [10.314, 7.685, 23.577], [5.069, 4.182, 23.575], [2.625, 7.685, 23.525], [3.76, 4.384, 16.572], [9.18, 4.279, 19.742], [9.162, 9.432, 23.145], [2.659, 5.936, 21.569], [0.131, 2.434, 21.756], [5.378, 9.434, 21.757], [9.856, 9.75, 18.624], [9.164, 2.433, 23.146], [6.858, 2.481, 15.81], [3.342, 9.481, 19.556], [5.065, 0.683, 23.577], [3.429, 1.727, 16.335], [7.872, 0.685, 23.51], [10.312, 0.683, 23.574], [2.266, 9.032, 15.989], [8.554, 2.622, 14.807], [7.875, 4.185, 23.523], [6.432, 0.549, 15.512], [6.495, 0.684, 22.045], [7.906, 2.441, 21.562], [0.636, 0.712, 17.994], [0.134, 5.935, 21.761], [10.316, 4.181, 23.576], [5.137, 2.367, 17.173], [1.248, 0.684, 22.052], [9.163, 5.931, 23.148], [3.967, 3.876, 19.436], [6.566, 6.186, 18.056], [6.498, 7.684, 22.044], [6.613, 7.766, 19.868], [2.798, 5.81, 19.514], [1.787, 4.696, 14.95], [4.192, 0.806, 19.533], [2.657, 2.43, 21.57], [8.1, 5.959, 19.395], [5.379, 2.434, 21.756], [8.009, 2.601, 19.424], [6.032, 4.027, 14.948], [9.677, 5.975, 17.99], [4.107, 7.626, 19.96], [1.234, 0.215, 13.442], [1.455, 4.232, 19.913], [3.06, 2.196, 19.656], [4.304, 6.111, 18.223], [3.404, 5.353, 11.71], [4.407, 5.56, 13.38], [7.583, 8.541, 15.21], [2.377, 1.513, 12.44], [1.911, 3.294, 13.781], [2.212, 9.159, 14.069], [1.689, 0.531, 16.218], [2.861, 6.986, 15.72], [5.896, 9.482, 16.202], [3.33, 0.576, 11.279], [3.503, 7.461, 13.788], [9.665, 0.825, 16.319], [5.202, 8.27, 14.706], [8.967, 9.48, 16.174]]}, "structure_after_r2SCAN": {"cell_angstrom": [10.5, 10.5, 29.0], "elements": "O O O O O O O O Si O Si O O O Si O Si O O Si O Si O O Si Si Si O O O Si O O O Si O Si O O O Si O O O O O O O O Si Si Si Si O Si O O O O Si O O Si O Si O Si O O O Si Si Hf O O Hf Hf O O O O Hf O O O O O Hf O Hf O O O O Hf O O Hf O Hf O Hf O O O O O O Hf O O O O Hf Hf Hf O Hf O O Hf O O O Hf O Hf O O O Hf Hf O O Hf O Hf O O O Hf O Hf O O O Mg O Ti O Mg O O O Ti O O O Ti Ti Mg O O Mg", "tags": "00101010110110110010100000011110010101010110100010100010111100111010101121212222121221211112112121121212221122221211212211212212212211211112121111111111111111111111", "positions_angstrom": [[5.346, 7.885, 5.742], [6.791, 5.822, 6.143], [3.828, 8.341, 9.771], [0.037, 2.566, 6.958], [6.885, 8.656, 12.685], [3.437, 4.273, 8.377], [10.258, 2.833, 11.819], [1.665, 0.792, 5.99], [5.294, 7.213, 18.757], [6.603, 2.421, 10.133], [1.586, 2.216, 6.752], [7.201, 4.912, 10.054], [7.322, 9.38, 17.508], [2.336, 8.826, 7.488], [7.521, 1.157, 9.696], [1.553, 3.467, 9.896], [7.77, 0.373, 6.59], [4.191, 5.452, 6.118], [6.811, 6.246, 13.797], [1.474, 7.513, 7.965], [4.612, 4.292, 10.624], [8.383, 5.905, 6.412], [7.542, 0.557, 8.186], [5.347, 9.317, 7.938], [9.937, 8.491, 6.202], [5.214, 8.133, 9.053], [2.143, 9.734, 6.127], [2.151, 2.168, 17.997], [7.238, 0.034, 10.82], [2.834, 7.186, 11.896], [9.779, 1.366, 11.47], [5.153, 6.782, 8.137], [8.458, 3.424, 8.277], [4.0, 10.176, 16.228], [2.932, 2.97, 9.192], [2.071, 9.667, 11.023], [5.375, 6.476, 6.54], [9.122, 1.413, 10.038], [8.534, 5.994, 8.037], [4.846, 10.09, 11.74], [9.028, 3.075, 6.779], [6.448, 3.985, 12.404], [9.858, 4.827, 10.153], [8.937, 9.77, 6.291], [1.555, 4.505, 12.174], [9.098, 7.178, 5.665], [3.725, 9.862, 5.686], [1.899, 6.135, 7.185], [10.03, 0.168, 12.391], [8.52, 4.809, 9.147], [6.274, 9.384, 11.4], [2.922, 4.879, 6.946], [5.168, 9.394, 6.31], [10.449, 7.977, 7.656], [9.89, 2.1, 15.497], [0.84, 8.941, 5.423], [6.299, 8.242, 10.22], [3.257, 2.45, 14.564], [10.434, 3.195, 16.544], [2.519, 5.328, 16.195], [6.382, 10.398, 5.877], [2.355, 1.893, 8.138], [2.505, 8.134, 10.65], [3.751, 1.877, 10.09], [5.865, 4.912, 13.633], [8.192, 1.866, 6.082], [6.144, 3.89, 10.789], [2.261, 3.598, 6.154], [1.538, 7.346, 9.581], [8.988, 4.465, 5.927], [0.527, 4.031, 10.98], [6.627, 7.829, 14.055], [3.858, 2.31, 23.158], [0.193, 8.38, 16.439], [2.57, 4.063, 23.528], [0.111, 7.678, 18.361], [1.193, 4.062, 22.058], [0.071, 9.312, 21.761], [7.851, 5.805, 21.567], [7.845, 9.307, 21.567], [1.919, 9.13, 18.17], [3.855, 9.31, 23.158], [7.348, 3.178, 17.58], [5.324, 5.811, 21.76], [5.009, 7.56, 23.579], [6.562, 4.066, 19.87], [2.597, 9.31, 21.575], [5.277, 4.185, 17.971], [1.639, 5.496, 17.643], [0.077, 4.044, 18.326], [9.83, 2.01, 18.805], [7.815, 7.559, 23.519], [0.56, 1.979, 14.336], [4.904, 8.588, 17.94], [1.192, 7.563, 22.06], [9.046, 7.582, 19.685], [2.564, 0.56, 23.53], [7.904, 9.318, 19.374], [1.39, 7.261, 19.876], [3.861, 5.81, 23.156], [1.586, 0.583, 19.931], [6.444, 4.062, 22.053], [7.124, 0.633, 19.862], [10.256, 7.563, 23.583], [5.011, 4.061, 23.58], [2.567, 7.563, 23.531], [3.681, 4.273, 16.577], [9.111, 4.158, 19.751], [9.104, 9.31, 23.151], [2.601, 5.814, 21.574], [0.073, 2.312, 21.762], [5.32, 9.312, 21.763], [9.794, 9.646, 18.653], [9.106, 2.311, 23.151], [6.803, 2.4, 15.793], [3.288, 9.356, 19.559], [5.007, 0.561, 23.582], [3.353, 1.637, 16.344], [7.814, 0.563, 23.516], [10.254, 0.561, 23.58], [2.21, 8.927, 16.003], [8.506, 2.503, 14.801], [7.817, 4.064, 23.528], [6.375, 0.465, 15.504], [6.437, 0.562, 22.05], [7.847, 2.319, 21.568], [0.57, 0.604, 18.01], [0.076, 5.813, 21.767], [10.258, 4.06, 23.582], [5.078, 2.272, 17.15], [1.19, 0.562, 22.058], [9.105, 5.809, 23.154], [3.902, 3.759, 19.432], [6.502, 6.08, 18.064], [6.44, 7.562, 22.05], [6.545, 7.658, 19.871], [2.738, 5.693, 19.518], [1.698, 4.593, 14.962], [4.132, 0.69, 19.526], [2.599, 2.308, 21.576], [8.04, 5.84, 19.399], [5.321, 2.312, 21.762], [7.943, 2.484, 19.425], [6.009, 3.983, 14.967], [9.612, 5.859, 18.012], [4.049, 7.5, 19.979], [1.224, 0.109, 13.369], [1.388, 4.123, 19.922], [3.001, 2.078, 19.665], [4.239, 6.002, 18.222], [3.388, 5.301, 11.706], [4.358, 5.473, 13.399], [7.523, 8.449, 15.224], [2.35, 1.463, 12.418], [1.847, 3.206, 13.777], [2.17, 9.07, 14.091], [1.632, 0.423, 16.247], [2.802, 6.878, 15.732], [5.831, 9.41, 16.206], [3.33, 0.553, 11.259], [3.462, 7.371, 13.795], [9.613, 0.708, 16.323], [5.149, 8.215, 14.682], [8.914, 9.364, 16.183]]}, "run_times": ["melt and quench of 2 cells with the learned potential PET-MAD, 64 runs (164 atoms): 3,174 to 5,339 s each on 4 vCPUs (AMD EPYC, Intel Xeon).", "r²SCAN relaxation, 128 runs (164 atoms): 105 to 850 s each on 16 vCPUs (AMD EPYC, Intel Xeon).", "HSE06 single point, 4 runs (164 atoms): 424 to 1,184 s each on 16 vCPUs (AMD EPYC, Intel Xeon)."]}